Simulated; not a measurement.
{"material": "amorphous Sb₃₀Si₁₅Se₅₅", "family": "infrared chalcogenide glasses", "design": {"base": "Se", "second": "Si", "second_percent": 15, "third": "Sb", "third_percent": 30, "fourth": null, "fourth_percent": 0}, "nominal_atomic_percent": {"Sb": 30.0, "Se": 55.0, "Si": 15.0}, "method": "One cell of this glass, which learned potentials quenched from the melt and DFT then relaxed. One cell's values scatter about the glass's. The melts were cooled under a load, which was chosen to bring six trial glasses near their measured densities. So fast a quench leaves more disorder than a real glass has, and the composition may really crystallise or unmix. VASP then calculated the cells in r²SCAN+rVV10 at one k-point, without spin. A cell counts as relaxed if no force is over 0.15 eV/Å. A learned potential proposes how the ions follow a strain or a field, and directions in which it slides are pinned. That can leave one cell's modulus a fifth too high. The moduli are Voigt's averages, an upper bound. Neighbours are counted within 0.4 Å of the sum of their covalent radii but not across four-membered rings, and their means are over the atoms. The mean bond length averages each kind of bond's median. The formation energy is from the elements' crystals and molecules, whose runs had their own cutoff and k-meshes, with no correction. The electrons' responses are plain r²SCAN's. The spectrum is of independent electrons on a finer mesh, with the empty bands raised by HSE06's shift. Tauc's line is fitted where α is 100,000 to 400,000 per cm. The index is at 1550 nm, from that spectrum alone. The index leaves out the defects' absorption, below the Tauc gap or under 0.25 eV in r²SCAN. A nearly gapless cell's index can be a fifth from the others'.", "check_against_measurements": {"summary": "Against measurements on chalcogenide films and glasses, this method's mean error, and its root-mean-square error in a change, were: density 3% low and 4% (32 cases, and 1 with no value); Young's modulus 14% low and 20% (32 cases); index 7% high and 11% (18 cases); dielectric constant κ 4% high and 24% (8 cases, and 2 with no value); Tauc gap 22% low and 29% (27 cases). Over amorphous materials of all sorts, they were 1% high and 2% for 50 bond lengths, and 1% high and 13% for 53 coordination numbers. Between like materials the Tauc gap did no better than predicting no change. There were too few cases to judge dielectric constant κ. No formation energy or thermal conductivity was compared.", "properties": {"density": {"bar": "met", "least_change_taken_as_resolved": "10%"}, "Young's modulus": {"bar": "missed, with an error in a change of 20%, against a bar of 13% and 44% for predicting no change", "least_change_taken_as_resolved": "22%"}, "refractive index": {"bar": "missed, with an error in a change of 11%, against a bar of 3.5% and 22% for predicting no change", "least_change_taken_as_resolved": "13%"}, "mean bond length": {"bar": "missed, with an error in a change of 2.7% among films, against a bar of 2% and 22% for predicting no change", "least_change_taken_as_resolved": "4%"}, "mean coordination number": {"bar": "missed, with an error in a change of 13% (15% among films), against a bar of 10% and 69% for predicting no change", "least_change_taken_as_resolved": "17%"}}, "failed": {"Tauc gap, between like materials": "an error in a change of 29%, against a bar of 9% and 24% for predicting no change"}}, "atoms_in_the_cell": {"Sb": 30, "Se": 55, "Si": 15}, "density_g_per_cm3": 4.421, "youngs_modulus_gpa": 17.35, "mean_coordination": 2.62, "mean_bond_length_angstrom": 2.523, "formation_energy_ev_per_atom": -0.234, "bulk_modulus_gpa": 13.743, "shear_modulus_gpa": 6.727, "failures": [], "structure_from_the_learned_potential": {"cubic_cell_side_angstrom": 14.506, "positions_angstrom": {"Sb": [[12.282, 9.073, 5.259], [6.527, 0.662, 6.114], [12.047, 6.382, 2.355], [2.984, 6.055, 14.331], [6.047, 12.69, 7.527], [11.973, 0.089, 4.028], [4.456, 1.759, 7.824], [3.314, 11.185, 10.327], [4.898, 14.234, 3.915], [0.11, 5.451, 1.304], [2.566, 8.255, 4.415], [13.895, 11.799, 9.547], [6.954, 7.718, 3.522], [13.644, 2.758, 1.129], [4.77, 2.565, 3.748], [3.949, 10.331, 0.55], [13.02, 2.805, 3.928], [11.072, 3.685, 2.067], [9.241, 10.592, 13.134], [3.836, 5.603, 6.489], [1.269, 4.778, 3.823], [0.071, 1.039, 10.305], [9.258, 5.922, 6.162], [2.962, 14.352, 6.04], [1.326, 9.843, 8.662], [11.139, 0.522, 6.762], [6.143, 4.309, 12.147], [11.011, 10.832, 7.116], [3.664, 7.499, 11.833], [7.282, 13.672, 10.933]], "Se": [[6.013, 8.112, 12.809], [9.005, 8.565, 6.817], [7.022, 12.949, 1.345], [11.996, 9.744, 9.164], [4.639, 10.712, 3.127], [4.411, 5.409, 9.124], [3.632, 6.058, 3.373], [12.332, 0.676, 12.95], [6.937, 2.487, 2.071], [3.306, 2.583, 1.513], [0.623, 6.779, 5.392], [2.856, 4.113, 12.592], [10.084, 12.697, 11.796], [13.73, 10.79, 3.928], [8.294, 12.571, 8.836], [11.786, 10.063, 13.269], [5.598, 1.938, 13.06], [1.341, 0.982, 12.658], [2.634, 2.457, 5.912], [9.638, 2.774, 6.356], [0.791, 6.397, 10.089], [11.822, 5.738, 6.908], [4.971, 13.961, 9.581], [8.779, 9.372, 10.869], [13.689, 4.06, 12.18], [0.087, 13.82, 1.24], [10.595, 6.675, 0.171], [3.458, 12.826, 0.022], [2.062, 11.061, 6.422], [1.371, 13.771, 9.076], [10.495, 9.539, 3.424], [1.649, 2.924, 9.446], [11.484, 6.916, 11.133], [5.272, 9.607, 9.423], [1.461, 10.135, 1.354], [4.216, 8.159, 6.415], [7.66, 9.341, 1.535], [8.95, 6.017, 3.539], [7.763, 11.454, 4.786], [13.079, 2.17, 7.389], [14.124, 7.649, 13.336], [10.956, 3.388, 9.866], [8.74, 4.284, 12.528], [13.125, 12.642, 7.132], [9.348, 0.409, 3.623], [0.733, 13.948, 4.526], [9.027, 0.876, 14.351], [6.275, 11.694, 12.396], [5.678, 5.233, 0.141], [2.401, 9.686, 12.293], [0.121, 11.98, 12.826], [8.15, 6.104, 9.293], [7.174, 2.789, 9.467], [10.829, 12.573, 1.006], [6.321, 4.716, 6.197]], "Si": [[11.843, 7.842, 13.216], [13.594, 6.268, 11.609], [6.453, 4.761, 8.478], [5.345, 2.943, 0.593], [8.888, 4.157, 10.286], [8.625, 9.311, 4.698], [10.603, 13.903, 13.66], [9.079, 13.936, 1.626], [11.326, 3.626, 7.59], [1.165, 4.363, 11.102], [14.277, 14.139, 13.507], [6.83, 11.116, 2.708], [1.316, 12.134, 0.296], [6.57, 9.702, 11.271], [0.194, 12.024, 5.529]]}}, "structure_relaxed_by_dft": {"cubic_cell_side_angstrom": 14.677, "positions_angstrom": {"Sb": [[12.361, 9.062, 5.242], [6.637, 0.848, 6.143], [12.266, 6.448, 2.361], [3.117, 6.153, 14.285], [5.819, 13.367, 7.88], [12.24, 0.026, 3.923], [4.441, 1.951, 7.759], [3.506, 11.374, 10.33], [4.759, 14.455, 4.223], [0.209, 5.642, 1.324], [2.604, 8.528, 4.479], [14.127, 11.763, 9.648], [7.14, 7.659, 3.609], [14.003, 2.905, 1.214], [4.63, 2.618, 3.885], [3.951, 10.473, 0.503], [13.28, 2.747, 4.006], [11.377, 3.68, 2.132], [9.334, 10.764, 13.311], [4.017, 5.861, 6.538], [1.435, 5.038, 3.844], [0.046, 0.969, 10.533], [9.539, 5.942, 6.22], [2.777, 14.578, 6.411], [1.536, 9.984, 8.643], [11.291, 0.445, 6.663], [6.19, 4.145, 12.211], [11.223, 10.777, 7.266], [3.717, 7.708, 11.779], [7.357, 13.907, 11.198]], "Se": [[6.039, 8.233, 12.852], [9.184, 8.582, 6.893], [7.073, 13.006, 1.507], [12.335, 9.583, 9.171], [4.547, 10.91, 3.071], [4.645, 5.668, 9.164], [3.712, 6.343, 3.392], [12.395, 0.795, 13.376], [6.842, 2.557, 2.218], [3.241, 2.758, 1.566], [0.78, 6.957, 5.555], [2.889, 4.149, 12.628], [10.313, 12.846, 12.013], [13.834, 10.797, 3.979], [8.168, 12.868, 9.002], [11.848, 10.074, 13.505], [5.59, 1.886, 13.37], [1.257, 1.032, 12.879], [2.495, 2.48, 5.991], [9.878, 2.735, 6.358], [0.717, 6.38, 10.134], [12.094, 5.669, 7.012], [5.064, 14.599, 10.062], [8.911, 9.553, 11.038], [13.866, 4.103, 12.342], [0.157, 14.007, 1.281], [10.933, 6.471, 0.099], [3.423, 12.935, 14.534], [2.065, 11.248, 6.396], [1.384, 13.819, 9.384], [10.538, 9.716, 3.497], [1.635, 2.827, 9.616], [11.587, 6.914, 11.276], [5.422, 9.707, 9.498], [1.426, 10.269, 1.228], [4.38, 8.42, 6.403], [7.628, 9.382, 1.633], [9.214, 6.067, 3.587], [7.595, 11.377, 4.979], [13.245, 2.005, 7.487], [14.296, 7.762, 13.342], [11.097, 3.326, 9.933], [8.801, 4.11, 12.555], [13.302, 12.66, 7.273], [9.485, 0.304, 3.703], [0.52, 14.062, 4.516], [9.011, 0.737, 14.606], [6.309, 11.808, 12.544], [5.722, 5.257, 14.646], [2.429, 9.908, 12.266], [14.602, 12.207, 13.016], [8.42, 6.18, 9.369], [7.286, 2.918, 9.366], [10.933, 12.672, 1.049], [6.541, 5.057, 6.188]], "Si": [[11.997, 7.863, 13.35], [13.722, 6.297, 11.701], [6.662, 4.969, 8.476], [5.313, 3.011, 0.672], [9.024, 4.149, 10.298], [8.7, 9.366, 4.793], [10.695, 14.05, 13.908], [9.152, 13.982, 1.733], [11.549, 3.547, 7.668], [1.135, 4.374, 11.186], [14.358, 14.363, 13.757], [6.797, 11.156, 2.824], [1.276, 12.302, 0.224], [6.684, 9.867, 11.377], [0.117, 12.13, 5.531]]}}, "run_times": ["melt and quench on a learned NEP in LAMMPS, and an anneal on PET-MAD-S 1.6, 6 runs (100 atoms): 1,060 to 1,101 s each on 4 vCPUs (AMD EPYC).", "r²SCAN+rVV10 relaxation in VASP, 6 runs (100 atoms): 448 to 1,162 s each on 16 vCPUs (AMD EPYC, Intel Xeon).", "r²SCAN response to a field in VASP, 4 runs (100 atoms): 1,586 to 3,000 s each on 16 vCPUs (AMD EPYC, Intel Xeon).", "r²SCAN+rVV10 force constants in VASP, 4 runs (100 atoms): 415 to 773 s each on 16 vCPUs (AMD EPYC, Intel Xeon).", "r²SCAN+rVV10 elastic constants in VASP, 6 runs (100 atoms): 534 to 988 s each on 16 vCPUs (AMD EPYC, Intel Xeon).", "HSE06 levels in VASP, 4 runs (100 atoms): 116 to 187 s each on 16 vCPUs (AMD EPYC, Intel Xeon).", "r²SCAN optical spectrum in VASP, 4 runs (100 atoms): 555 to 697 s each on 16 vCPUs (AMD EPYC)."]}